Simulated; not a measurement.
{"formula": "YSiO2N", "space_group": "C2/c", "property": "point defect", "of": {"defect": "Fe on Y's site", "site": ["Y", "4a", 0, 0, 0]}, "method": {"name": "r²SCAN supercell at one k-point, searched from several starting structures in PBEsol, corrected for its size, and set against HSE06's band edges", "program": "VASP 6.6.1, with our DFT code for the band edges and the permittivity, and pydefect 0.10.1 for the correction", "known_error": "Twenty-nine levels of Ti to Cu, nearly all in tetrahedral semiconductors, were 0.2 eV from measured ones on average, but both in gaps of over 3.5 eV were 0.8 too high; formation energies were 0.5 eV off for Schottky and Frenkel pairs, nearly all in halides, and a like calculation of neutral oxygen vacancies was 0.8 eV off."}, "notes": ["Only the nearest neighbours are listed, so longer bonds may be left out.", "The remaining notes are on the crystal's structure and ground state.", "The gap in r²SCAN is typically 20 to 30% too narrow, by our tests."], "caution": "Some of these results are doubtful; see the notes after them.", "values": {"stable_charges": null, "transition_levels": null, "formation_energy_with_fermi_level_at_valence_band_top_eV": null, "formation_energy_with_fermi_level_in_mid_gap_eV": null}, "structure": {"cell": {"a": 7.03, "b": 12.197, "c": 18.19, "beta": 90.86}, "sites": [["Y", "4a", 0, 0, 0], ["Y", "4e", 0, 0.0084, 0.25], ["Y", "4e", 0, 0.3186, 0.25], ["Y", "4e", 0, 0.6551, 0.25], ["Y", "8f", 0.0196, 0.3344, 0.5006], ["Si", "8f", 0.0798, 0.1722, 0.6288], ["Si", "8f", 0.205, 0.2106, 0.1211], ["Si", "8f", 0.2161, 0.4562, 0.125], ["O", "8f", 0.1383, 0.1535, 0.1982], ["O", "8f", 0.1435, 0.1555, 0.042], ["O", "8f", 0.1641, 0.4841, 0.7028], ["O", "8f", 0.1663, 0.483, 0.5465], ["O", "8f", 0.1942, 0.1769, 0.708], ["O", "8f", 0.1966, 0.175, 0.5516], ["N", "8f", 0.0421, 0.0524, 0.8732], ["N", "8f", 0.0538, 0.2888, 0.8746], ["N", "8f", 0.0966, 0.3355, 0.123]], "relaxed_in": "r²SCAN", "starting_structure": "a measured one from the Crystallography Open Database"}, "ground_state": {"method": "r²SCAN", "program": "our DFT code", "energy_above_hull_meV_per_atom": 0, "magnetic_order": "none"}, "notes_on_the_results": {"notes": ["By its imaginary polar vibration the perfect crystal would distort at 0 K, and these numbers are for the undistorted form.", "Charges from +1 to −3 were calculated, in a supercell of 180 atoms whose images lie 12.2 Å apart. There, at one mean-value k-point, away from Γ, VASP relaxed 34 defect structures with PBEsol, and then, with r²SCAN, the best at each charge that the defect held. A relaxation stops, often at its first step in the second functional, once it is predicted to gain under 4 meV more in the first or 8 meV in the second, and that gain is counted. One that runs out of steps may have up to 50 meV left. The size correction (after Kumagai and Oba) uses a static permittivity taken as 11 to 32 by axis. In our DFT code's perturbation theory with r²SCAN a polar vibration is imaginary, at 31i cm⁻¹, so the crystal has no static permittivity of its own, and that vibration is taken as real and very soft. Of three sites it is on the one that is lowest at a charge of −1, by 0.19 and 0.36 eV in PBEsol. Its other charges were started only there, and on another site its levels may differ. Of the five sites that Y has, only three were calculated.", "The band edges are HSE06's, by our DFT code, 5.8 eV apart. Aligned by the mean electrostatic potential, HSE06's valence-band top lies 0.67 eV below r²SCAN's, and its conduction-band bottom 0.31 eV above r²SCAN's, whose gap is 4.80 eV with the supercell's settings. Unless it is said below, a deep level stays put while those edges move, so its depth changes by that edge's shift.", "The defect's levels aren't settled, since at a charge of −3 a run didn't finish or didn't settle.", "The study goes on without counting those runs of the defect, so none of the numbers below is settled. As the Fermi level rises through the gap, the defect's charge goes from +1 to 0, then −1, then −3. (+1/0) lies 1.02 eV above the valence-band top and 4.75 eV below the conduction-band bottom. (0/−1) lies 2.52 eV above the valence-band top and 3.25 eV below the conduction-band bottom. (−1/−3) lies 4.80 eV above the valence-band top and 0.97 eV below the conduction-band bottom. It takes more than one electron at once (negative U), and there the charge −2 lies 0.16 eV higher.", "At a charge of −1, with four unpaired electrons and 95% of the atoms' spin on one Fe, it has 4 O at 2.15 to 2.67 Å and 2 N at 2.22 Å, where Y had 6 O at 2.28 to 2.70 Å and 2 N at 2.42 Å (of which 2 O are now 3.05 Å away). At a charge of 0, with five unpaired electrons and 86% of the atoms' spin on one Fe, it has 4 O at 2.06 to 2.72 Å and 2 N at 2.08 to 2.16 Å, where Y had 6 O at 2.28 to 2.70 Å and 2 N at 2.42 Å (of which 2 O are now 3.04 to 3.37 Å away), and lies 0.4 Å off the site. At a charge of +1, with four unpaired electrons and 90% of the atoms' spin on one Fe, it has 2 N at 1.96 Å and 4 O at 2.02 to 2.38 Å, where Y had 6 O at 2.28 to 2.70 Å and 2 N at 2.42 Å (of which 2 O are now 3.21 Å away). At a charge of −3, with two unpaired electrons and 94% of the atoms' spin on one Fe, it has 1 O at 1.87 Å, 1 N at 1.91 Å and 1 Si at 2.23 Å, where Y had 6 O at 2.28 to 2.70 Å and 2 N at 2.42 Å (of which 5 O are now 3.21 to 3.77 Å away and 1 N is now 3.61 Å away), and lies 1.5 Å off the site.", "Formation energy, not settled: 3.30 eV with the Fermi level in mid-gap (2.64 eV at the valence-band top and −1.53 eV at the conduction-band bottom), under the conditions of growth that favour the defect most, with chemical potentials, counted from the elements at 0 K, of 0.00 eV for Fe and −3.49 eV for Y, in equilibrium with elemental Fe, N₂ gas at 1000 K and 1 bar, solid Si₃N₄ from the Materials Project and solid Y₂SiO₅ from the Materials Project. Where the energy is below zero, the defect would form until it had moved the Fermi level.", "At a charge of 0 the defect can capture an electron from the conduction-band bottom, which frees 3.25 eV. Its luminescence isn't settled, since its levels aren't, so these numbers are only for information. The atoms then move, by 4.4 amu^½ Å in mass-weighted distance, and give 1.12 eV to phonons, so the emission peaks at 2.12 eV. Of that relaxation, 0.35 eV is the correction for the cell's size, mostly for the ions' polarisation beyond it. The motion and its forces are only those within the cell. By the forces that set off that motion, the phonons' mean energy is 70 meV, and so the Huang–Rhys factor is 16. That makes the band 0.66 eV wide at half its height in the cold, and 0.71 eV at 300 K. The two states' parabolas cross 1.0 eV up, which is the classical barrier to capture without light. Any error in HSE06's gap passes into these energies.", "At a charge of +1, −2 and −3 at least one starting structure didn't settle, or rearranged the whole cell, and is left out. Where Fe has a partly filled d or f shell, its levels are less sure, since r²SCAN misplaces such a shell."]}, "run_times": {"this_property": ["Our DFT code, r²SCAN single point (60 atoms, 12 k-points): 6 s on 16 vCPUs (AMD EPYC).", "Our DFT code, HSE06 single point with band energies (60 atoms, 9 k-points, bands at 4 k-points): 9.0 min on 16 vCPUs (AMD EPYC).", "Our DFT code, r²SCAN single point with band energies (60 atoms, 30 k-points, bands at 4 k-points): 13 s on 16 vCPUs (AMD EPYC).", "Our DFT code, r²SCAN DFPT Γ-point phonons, permittivity and Born charges with their ground state (60 atoms, 12 k-points, further k-points of its own for the field's response): 3.6 min on 16 vCPUs (AMD EPYC).", "pydefect, finite-size charge corrections, 31 runs: 2 to 4 s each on 4 vCPUs, summing to 91 s.", "Its runs, timed or not, include those on the perfect crystal, and any on an element, but not those behind its hull of competing phases."]}}